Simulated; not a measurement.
{"formula": "EuTiO3", "space_group": "I4/mcm", "property": "magnetic ordering temperature, exchange couplings and magnons", "method": {"name": "r²SCAN+U (U = 5.4 eV on Eu) linear response, with a classical Monte Carlo", "program": "The DFT code and UppASD 6.0.2"}, "notes": ["The spins are turned slightly, with all the electrons free to relax, and the energy is mapped on E = −Σ J e·e over pairs of unit vectors, so a positive J favours parallel spins.", "The Curie–Weiss temperature is much rougher than an ordering temperature, and can have the wrong sign where couplings compete.", "A coupling's neighbours are the number of such pairs that an atom of its first site has, on average.", "The remaining notes are on the crystal's structure and ground state.", "r²SCAN can make the volume of a compound of divalent Eu 5% too small.", "r²SCAN can choose the wrong magnetic order in a metal."], "caution": "Some of these results are doubtful; see the notes after them.", "values": {"neel_temperature_K": 7.3, "mean_field_temperature_K": 9.7, "curie_weiss_temperature_K": 9.5, "model_keeps_the_order": true, "magnon_bandwidth_meV": 0.94, "fastest_magnon_speed_km_per_s": 0.038, "mean_spins_with_what_they_induce_μB": {"Eu": 7.0}, "chief_couplings": [{"pair": "Eu–Eu", "distance_Å": 3.87, "neighbours": 4, "spins": "opposed", "J_meV": 0.23}, {"pair": "Eu–Eu", "distance_Å": 3.93, "neighbours": 2, "spins": "opposed", "J_meV": -0.32}, {"pair": "Eu–Eu", "distance_Å": 5.47, "neighbours": 4, "spins": "parallel", "J_meV": 0.18}, {"pair": "Eu–Eu", "distance_Å": 5.52, "neighbours": 8, "spins": "parallel", "J_meV": 0.23}, {"pair": "Eu–Eu", "distance_Å": 6.74, "neighbours": 8, "spins": "opposed", "J_meV": -0.04}, {"pair": "Eu–Eu", "distance_Å": 7.74, "neighbours": 4, "spins": "parallel", "J_meV": -0.01}]}, "structure": {"cell": {"a": 5.473, "c": 7.869}, "sites": [["Eu", "4b", 0, 0.5, 0.25], ["Ti", "4c", 0, 0, 0], ["O", "4a", 0, 0, 0.25], ["O", "8h", 0.2073, 0.7073, 0]], "relaxed_in": "r²SCAN", "starting_structure": "a calculated one from the Materials Project"}, "measured": ["The measured magnetic order of its Eu atoms is antiferromagnetic, in a G-type pattern, at low temperature (quoted by Bussmann-Holder et al., Scientific Reports, 2017).", "The measured Néel temperature of its Eu atoms is 5.5 K, from the specific heat, on a single crystal (Jaoui et al., arXiv:2307.02058, 2023).", "The measured Weiss temperature is 3.4 K, from the inverse magnetic susceptibility, on a powder (Guguchia et al., arXiv:1309.2892, 2013).", "A real order can be non-collinear, or repeat over a longer distance than any of the few arrangements that are calculated.", "A measured Weiss temperature is the intercept of a fit, and depends on the range that is fitted and on the crystal field as well as on the exchange."], "ground_state": {"method": "r²SCAN", "program": "dft", "energy_above_hull_meV_per_atom": 0, "magnetic_order": "antiferromagnetic"}, "notes_on_the_results": {"notes": ["Europium's couplings are weak, so they can be sensitive to the PAW data, to the U, and to the orbitals on which that acts, which here are orthogonalised pseudo-atomic ones.", "In this calculation it is an insulator, with a gap of 0.61 eV. That is judged on a k-mesh, between whose points so narrow a gap may close.", "All of one atom's couplings add up to: Eu +2.50 meV. In such a sum each counts as positive where it favours this order. The model fades them out between 7 and 14 Å, and each sum is of the faded ones, though the chief couplings are given whole. In the model, parallel spins lie 0.02 meV per spin above this order, with the structure held.", "In the model this order is stable against every small turn, so no spiral, canting or other order lies lower.", "The magnons are from linear spin-wave theory without anisotropy. The long waves' speed in the slowest direction couldn't be settled.", "The response is on a k-mesh of 216 points, with a smearing of 0.05 eV.", "The remaining notes are on the crystal's structure and ground state.", "r²SCAN puts europium's filled 4f states too high, which often closes a gap. In that functional the crystal's electrons nearly fill whole bands, so the real one may well be a semiconductor."]}, "run_times": {"this_property": ["r²SCAN+U single point (10 atoms, 5×5×5 k-mesh, spin-polarised, light settings): 12 s on 4 vCPUs (AMD EPYC).", "r²SCAN+U single point with exchange couplings (10 atoms, 6×6×6 k-mesh, spin-polarised): 9.7 min on 8 vCPUs (Intel Xeon).", "UppASD, classical Heisenberg Monte Carlo temperature scan with the model's ground state and spin waves (2 spins and 186 couplings per cell, supercells of some thousands of spins): 87 s on 2 vCPUs (AMD EPYC).", "Together these used 81 vCPU-minutes."]}}